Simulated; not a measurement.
{"formula": "UI2Cl", "space_group": "Cmcm", "property": "orbital make-up of the electronic states", "method": {"name": "r²SCAN+rVV10, with Löwdin's projections of the states", "program": "our DFT code", "known_error": "In our tests on 61 crystals, our DFT code and VASP agreed within 0.05 eV on a centre and 1 point on a share nine times in ten, but another choice of orbitals often changes a share by 10 to 60% of itself, and typically moves a centre by 0.1 eV, or by 0.3 for an early metal's d and 0.7 for a metal's p."}, "notes": ["Our DFT code projects the states on free atoms' orbitals, made orthogonal by Löwdin's method, and our own script averages over energy, so counts and shares are approximate.", "A shell's centre is the mean energy of the middle 80% of its filled states, over all its element's atoms, and its marks are the means around their 10% and 90% points. Its count includes its share of the bonds, so a formally empty shell has one too.", "Energies are from the valence-band top, and states are counted down to −12 eV, or −17 for U 6d, I 5p and Cl 3p. A shell may have gaps between its marks, so its centre is a mean and needn't be a level. Weight in a distant band can pull a mark far out, and the centre too.", "In reality the 5f states of U are much changed by spin–orbit coupling and by correlation, which are left out, so their figures are only a rough guide.", "The shares of the highest filled and the lowest empty state are means over any states that are degenerate with them. Those within 0.3 eV can differ, since a flatter band nearby can outweigh that state.", "The rest of the states lies in shells that aren't named, such as most elements' outer s, or in no orbital, as between the atoms. Most metals' empty p shells aren't projected on, so their neighbours' counts and shares take in part of that weight.", "The d shell of U is wide enough to take in part of the neighbours' states, so its weight in the filled states can be too high.", "These states are calculated without spin–orbit coupling, which would split I 5p.", "The remaining notes are on the crystal's structure and ground state.", "A partly filled 5f shell has several states in r²SCAN, and a calculation can end in one that is up to 0.1 eV per atom above the lowest, with another gap and another ranking of the magnetic orders.", "The ground state's moments on uranium are the spins alone, without the orbital moments that spin–orbit coupling brings. The real moments on uranium, and their order, may be quite different, or they may vanish.", "r²SCAN puts the filled 5f levels of uranium too high and the empty ones too low, so the real gap may be much wider than r²SCAN's, as it was by 1.5 to 2 eV in our tests of three dioxides.", "The ground state's two gaps alone don't show whether spin–orbit coupling has inverted the bands.", "r²SCAN+rVV10 can choose the wrong magnetic order, or give one to a crystal that really has none."], "caution": "The crystal's structure or ground state is in some doubt; see the notes after the results.", "structure": {"cell": {"a": 4.184, "b": 13.682, "c": 9.779}, "sites": [["U", "4c", 0, 0.2384, 0.25], ["I", "8f", 0, 0.137, 0.562], ["Cl", "4c", 0, 0.6054, 0.25]], "relaxed_in": "r²SCAN+rVV10", "starting_structure": "a calculated one from the Alexandria database"}, "values": {"filled_shells": {"U 6d": {"electrons_per_atom": 1.9, "centre_eV": null, "lower_mark_eV": null, "upper_mark_eV": -2.8}, "U 5f": {"electrons_per_atom": 3.2, "centre_eV": -0.44, "lower_mark_eV": -2.2, "upper_mark_eV": -0.2}, "I 5p": {"electrons_per_atom": 5.2, "centre_eV": -3.53, "lower_mark_eV": -5.1, "upper_mark_eV": -2.4}, "Cl 3p": {"electrons_per_atom": 5.3, "centre_eV": -4.86, "lower_mark_eV": -5.6, "upper_mark_eV": -3.5}}, "shares_within_0.3_eV_of_the_valence_band_top_percent": {"U 5f": 91, "I 5p": 4, "U 6d": 3, "Cl 3p": 2, "the rest": 1}, "shares_within_0.3_eV_of_the_conduction_band_bottom_percent": {"U 5f": 56, "U 6d": 33, "I 5p": 6, "Cl 3p": 1, "the rest": 5}, "shares_of_the_highest_filled_state_percent": {"U 5f": 89, "I 5p": 6, "Cl 3p": 4, "U 6d": 1}, "shares_of_the_lowest_empty_state_percent": {"U 6d": 52, "U 5f": 34, "I 5p": 5, "Cl 3p": 3, "the rest": 7}, "other_spins_edge_below_the_valence_band_top_eV": 2.02, "other_spins_edge_above_the_conduction_band_bottom_eV": 0.72, "top_and_bottom_have_opposite_spins": false}, "ground_state": {"method": "r²SCAN+rVV10", "program": "our DFT code", "energy_above_hull_meV_per_atom": 16, "magnetic_order": "ferromagnetic", "kind_of_order_is_decided_in_this_method": false}, "notes_on_the_results": {"notes": ["Part of U 6d lies far down, among the s bands, which pull its lower mark down to −14.3 eV, and can pull its centre too, which comes out at −5.48 eV, so neither is given as a value.", "The remaining notes are on the crystal's structure and ground state.", "The magnetic order is undecided, since the lowest states are too close to rank with confidence.", "The gap depends on the order: in r²SCAN+rVV10 and on the same k-points, another state, with opposed spins and no net moment, has a gap that is 0.11 eV wider."]}, "run_times": {"this_property": ["Our DFT code, r²SCAN+rVV10 single point with density of states (8 atoms, 147 k-points, 1,176-point k-mesh for the density of states, spin-polarised): 99 s on 16 vCPUs (Intel Xeon)."]}}